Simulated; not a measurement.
{"formula": "La2(SeO3)3", "space_group": "Pnma", "property": "doping limits", "method": {"name": "r²SCAN supercells of the charged native defects, at one k-point, corrected for their size, and set against HSE06's band edges", "program": "VASP 6.6.1, with our DFT code for the band edges and the permittivity, and pydefect 0.10.1 for the correction", "known_error": "Where two crystals' limits differed by 0.75 eV or more, the one with the lower value had reached the higher measured carrier density in 26 of 26 p-type pairs, mostly against three oxides, and 36 of 47 n-type ones, and in wide gaps the limits can be too hopeful by 0.7 eV or more."}, "notes": ["The limits are from vacancies of La, Se and O; the vacancy of a whole SeO₃ ion; interstitial La, Se and O; the antisites O on La, O on Se, La on O, Se on O, Se on La and La on Se. Of the sites of O, only three were calculated. Net charges are in brackets, with any spin. With its electrons paired, each is taken at its usual charges, or, if it has none, at growing charges of both signs, up to one that is too great for it, and beyond 4 only as far as its ions' full charges lead. Unpaired electrons are tried where one of those states has a level for them. A listed state needn't be the defect's stable one anywhere in the gap, and at a high charge may include carriers that the host traps beside it. No molecular ion was calculated as an interstitial. The supercell has 112 atoms, and its images lie 11.1 Å apart. There, at one mean-value k-point, away from Γ, VASP relaxed 120 defect structures with PBEsol, and then, with r²SCAN, each defect's best at each charge that it held. A relaxation stops, often at its first step in the second functional, once it is predicted to gain under 4 meV more in the first or 8 meV in the second, and that gain is counted. One that runs out of steps may have up to 50 meV left. The size correction (after Kumagai and Oba) uses a static permittivity of 11.0 to 12.3 by axis.", "A limit is the Fermi level at which the first of these native defects costs nothing, and says nothing of whether a dopant dissolves or is shallow.", "The remaining notes are on the crystal's structure and ground state.", "The gap in r²SCAN is typically 20 to 30% too narrow, by our tests."], "caution": "Some of these results are doubtful; see the notes after them.", "structure": {"cell": {"a": 8.476, "b": 14.327, "c": 7.1}, "sites": [["La", "8d", 0.1987, 0.0639, 0.1813], ["Se", "4c", 0.4572, 0.25, 0.408], ["Se", "8d", 0.0478, 0.1245, 0.68], ["O", "4c", 0.1565, 0.25, 0.0682], ["O", "8d", 0.0572, 0.6557, 0.7618], ["O", "8d", 0.0745, 0.0403, 0.8508], ["O", "8d", 0.1149, 0.575, 0.413], ["O", "8d", 0.2004, 0.0974, 0.534]], "relaxed_in": "r²SCAN", "starting_structure": "a measured one from the Crystallography Open Database"}, "values": {"host_band_gap_eV": 5.05, "p_type_limit_above_valence_band_eV": 1.14, "n_type_limit_below_conduction_band_eV": 1.56, "growth_for_these_limits": "the best for each doping"}, "ground_state": {"method": "r²SCAN", "program": "our DFT code", "energy_above_hull_meV_per_atom": 0, "magnetic_order": "none"}, "notes_on_the_results": {"notes": ["Aligned by the mean electrostatic potential, HSE06's valence-band top lies 0.59 eV below r²SCAN's, and its conduction-band bottom 0.42 eV above r²SCAN's, whose gap is 4.04 eV with the supercell's settings. The chemical potentials are bounded by the crystal's competing phases, calculated in our DFT code with r²SCAN at 0 K, and by O₂ at 1000 K and 1 bar, with free energies from CODATA and the NIST-JANAF tables. Any lower form of its own formula is ignored.", "p-type limit: 1.14 eV, counted from the valence-band top into the gap. With the Fermi level there, the O vacancy (2+) and the SeO₃ vacancy (2+) cost nothing. This is in the growth that favours p-type doping most, with chemical potentials, counted from the elements at 0 K, of −8.37 eV for La, −0.66 eV for Se and −1.10 eV for O, in equilibrium with O₂ gas at 1000 K and 1 bar.", "In that growth, with the Fermi level at the valence-band top, the formation energies, in the order in which the donors would pin it, are −2.29 eV for the O vacancy (2+), −2.29 eV for the SeO₃ vacancy (2+), −0.90 eV for the O vacancy (+, spin 1/2), −2.06 eV for Se on O (4+), −2.04 eV for La on O (4+, spin 1/2), −1.98 eV for interstitial Se (4+), −2.32 eV for La on O (5+), −1.35 eV for interstitial La (3+), −2.23 eV for Se on O (5+, spin 1/2), −2.19 eV for Se on O (6+), −0.97 eV for La on O (3+), −0.64 eV for Se on O (2+), −0.86 eV for Se on O (3+, spin 1/2), −0.65 eV for interstitial Se (3+, spin 1/2), 1.82 eV for interstitial La (2+, spin 1/2), 1.82 eV for Se on La (2+, spin 1/2), 1.84 eV for La on O (2+, spin 1/2), 1.05 eV for Se on O (+, spin 1/2), 2.03 eV for Se on La (+), 3.31 eV for La on O (+) and 7.38 eV for O on La (+, spin 1). Where a defect costs more at a greater charge, by these energies it never takes that charge with the Fermi level in the gap. For a lower form of Se on O (6+) there is only a rough estimate from PBEsol, by which it would pin the Fermi level later. Around the O vacancy (2+), one O atom nearby moves 2.4 Å, into the empty site (so that the vacancy is then on that atom's site), and then has 1 Se at 1.69 Å.", "n-type limit: 1.56 eV, counted from the conduction-band bottom into the gap. With the Fermi level there, interstitial O (2−) costs nothing. This is in the growth that favours n-type doping most, with chemical potentials, counted from the elements at 0 K, of −6.97 eV for La, 0.00 eV for Se and −1.63 eV for O, in equilibrium with elemental Se and solid La₄O₄Se₃ from the Materials Project.", "In that growth, with the Fermi level at the conduction-band bottom, the formation energies, in the order in which the acceptors would pin it, are −3.12 eV for interstitial O (2−), −3.90 eV for the La vacancy (3−), −4.76 eV for the Se vacancy (4−), −2.24 eV for Se on O (2−), −2.81 eV for Se on O (3−, spin 1/2), −3.45 eV for Se on O (4−), −0.85 eV for La on Se (−), −2.36 eV for the Se vacancy (3−, spin 1/2), −3.12 eV for O on Se (4−), −0.66 eV for Se on O (−, spin 1/2), −1.45 eV for O on Se (3−, spin 1/2), −0.42 eV for O on La (3−), −0.23 eV for the La vacancy (2−, spin 1/2), −0.04 eV for interstitial O (−, spin 1/2), 0.87 eV for O on Se (2−), 2.24 eV for O on La (2−, spin 1/2), 4.04 eV for La on O (2−, spin 1/2), 3.38 eV for O on Se (−, spin 1/2), 4.94 eV for La on O (−) and 5.55 eV for O on La (−). For O on La (5−), O on Se (6−), a lower form of La on O (−) and La on O (3−) there is only a rough estimate from PBEsol, by which each would pin the Fermi level later. Interstitial O (2−) has 1 Se at 1.69 Å.", "HSE06 often falls short in a gap this wide. DD-RSH-CAM, a hybrid whose exact exchange follows the crystal's screening in r²SCAN, puts the band edges 6.6 eV apart, by our DFT code and without spin–orbit coupling. In oxides that is often 0.5 eV or more too wide. With its edges in place of HSE06's, the same defects would give a p-type limit of 2.07 eV and an n-type limit of 2.14 eV. In our tests on four oxides and nitrides, published n-type limits lay within about 0.2 eV of DD-RSH-CAM's, and three p-type ones between the two hybrids'.", "Interstitial Se (6+), interstitial Se (5+), O on La (3+), O on La (2+), O on Se (2+), O on Se (+) and Se on La (3+) are left out, since each doesn't hold that charge here, and takes electrons from the valence band or from distant atoms. Whether a defect holds a charge was tested only in PBEsol or r²SCAN, so a state that is left out might be held with the Fermi level between r²SCAN's band edge and HSE06's. One of the runs for O on La (5−) gave no usable energy, so a cheaper form may have been missed. A hole or an electron in a wide orbital that is made of a band's own states is taken to move with that band's edge from r²SCAN to HSE06. The formation energies above include that change, which is 0.59 eV for Se on La (2+, spin 1/2).", "The remaining notes are on the crystal's structure and ground state.", "Learned potentials relaxed some other structures of this formula and put them higher, and DFT didn't calculate them, so one may still be lower."]}, "run_times": {"this_property": ["Our DFT code, r²SCAN single point (56 atoms, 12 k-points): 23 s on 4 vCPUs (AMD EPYC).", "Our DFT code, HSE06 single point with band energies (56 atoms, 8 k-points, bands at 1 k-point): 6.2 min on 32 vCPUs (AMD EPYC).", "Our DFT code, r²SCAN single point with band energies (56 atoms, 24 k-points, bands at 4 k-points): 18 s on 16 vCPUs (AMD EPYC).", "Our DFT code, r²SCAN DFPT Γ-point phonons, permittivity and Born charges with their ground state (56 atoms, 12 k-points, further k-points of its own for the field's response): 3.9 min on 16 vCPUs (AMD EPYC).", "pydefect, finite-size charge corrections, 161 runs: 2 to 3 s each on 4 vCPUs, summing to 5.8 min.", "Our DFT code, r²SCAN DFPT permittivity and Born charges with their ground state (56 atoms, 12 k-points, further k-points of its own for the field's response): 57 s on 16 vCPUs (AMD EPYC).", "Our DFT code, RPA@r²SCAN dielectric matrix at one q-point with its ground state (56 atoms, 2 k-points, 3,597 empty bands, 100 eV screening cutoff): 6.5 min on 16 vCPUs (AMD EPYC).", "Our DFT code, DD-RSH-CAM single point (56 atoms, 8 k-points): 6.0 min on 32 vCPUs (AMD EPYC).", "Our DFT code, DD-RSH-CAM's screened stand-in single point with band energies (56 atoms, 8 k-points, bands at 1 k-point): 7.9 min on 32 vCPUs (AMD EPYC).", "Its runs, timed or not, include those on the perfect crystal, and any on an element, but not those behind its hull of competing phases."]}}